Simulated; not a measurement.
{"formula": "Ca8Ag2Si", "space_group": "Cm", "property": "magnetic ground state among collinear orders", "method": {"name": "r²SCAN", "program": "dft", "known_error": "On metals with no moment on V to Ni or in an f shell in our tests, it told rightly whether a magnet has a net moment or is an antiferromagnet in 4 of 7, gave moments to 7 of 18 that have no magnetic order, and made weak magnets' moments several times too large. Its competing phases and elements may have used any of our builds. Put on one zero, their energies agreed within 0.13 meV per atom in nine of ten, but about one magnetic run in fifty ended in another state."}, "notes": ["The polarisation is averaged over about 0.1 eV."], "caution": "Some of these results are doubtful; see the notes after them.", "structure": {"cell": {"a": 8.853, "b": 13.621, "c": 6.659, "beta": 112.43}, "sites": [["Ca", "2a", 0, 0, 0], ["Ca", "2a", 0.3043, 0, 0.6296], ["Ca", "4b", 0.1347, 0.3028, 0.788], ["Ca", "4b", 0.3637, 0.3738, 0.3961], ["Ca", "4b", 0.4339, 0.1318, 0.1737], ["Ag", "4b", 0.1751, 0.1876, 0.3532], ["Si", "2a", 0.6465, 0, 0.0173]], "relaxed_in": "r²SCAN", "starting_structure": "a calculated one from the Alexandria database"}, "values": {"magnetic_order": "ferromagnetic", "kind_of_order_is_decided_in_this_method": true, "net_moment_μB_per_formula_unit": 0.42, "magnetisation_T": 0.013, "spin_polarisation_at_fermi_level_percent": 45, "list_of_orders": [{"order": "parallel spins", "energy_meV_per_magnetic_atom": 0}, {"order": "no moments", "energy_meV_per_magnetic_atom": 5.4}]}, "ground_state": {"method": "r²SCAN", "program": "dft", "energy_above_hull_meV_per_atom": 100}, "notes_on_the_results": {"notes": ["By their coarse meshes of k-points, the list's energies can be several meV off.", "The moment lies between the atoms. DFT often gives a metal weak moments that the real one lacks, so this one's may not be real.", "This is the lowest state found from ten collinear starts. The list's distances and energies, per magnetic atom, are from rougher runs with fewer k-points, on the structure relaxed from parallel spins. With the full k-points, and relaxed only where that promised a gain, the best other state lies 5.7 meV per magnetic atom higher. Most of the moment lies outside the spheres of the atoms that count as magnetic, so these energies aren't couplings between those atoms' spins. The atoms that count as magnetic here are half of the Ca and all of the Si."]}}